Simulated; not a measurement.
{"formula": "MgTiRh2", "space_group": "P4/mmm", "property": "optical response and colour of a metal", "method": {"name": "r²SCAN", "program": "dft", "known_error": "In our tests on 21 metals, its reflectance near 633 nm missed the measured one by 4 percentage points in the median, but by 19 to 28 in copper, TiN and AuAl₂, and in an earlier test by 38 in VN."}, "notes": ["The spectrum is that of independent particles, without local fields or spin–orbit coupling. The free electrons' damping isn't calculated, but taken as 0.1 eV. The transitions between bands are smeared by 0.1 eV, and their lifetimes, which would smooth peaks and dips, are left out.", "A reflectance is a flat surface's at normal incidence, and the colour is that of its mirror reflection in daylight. They and ε are means over polarisations. The film is free-standing and has that mean ε, and the sunlight is AM1.5G. The sphere is far smaller than the wavelength, and a value for a range is a mean over photon energy. The dip is the lowest clear local minimum from 390 to 750 nm, and its place is only rough.", "The lowest plasmon is taken as the first energy at which ε₁ rises through zero with an ε₂ under 2, or under 5 if that zero is sharp. The strongest peak of energy loss can lie far higher. Over 8 eV ε₁ often grazes zero, so the plasmon can be many eV wide, and another zero could have counted. Its energy hasn't been tested against measurement."], "structure": {"cell": {"a": 3.089, "c": 6.175}, "sites": [["Mg", "1a", 0, 0, 0], ["Ti", "1b", 0, 0, 0.5], ["Rh", "2h", 0.5, 0.5, 0.2647]], "relaxed_in": "r²SCAN", "starting_structure": "a calculated one from the Open Quantum Materials Database"}, "values": {"unscreened_plasma_energy_of_free_electrons_eV": 2.78, "least_unscreened_plasma_energy_over_polarisations_eV": 2.17, "polarisation_of_plasmon_and_onset": "across c", "lowest_plasmon_eV": 12.47, "interband_onset_eV": null, "reflectance_percent": {"450 nm": 46, "550 nm": 47, "633 nm": 51, "650 nm": 52}, "permittivity_at_633_nm": {"ε1": 1.2, "ε2": 18}, "dip_in_reflectance": {"wavelength_nm": 460, "reflectance_percent": 45}, "interband_ε2": {"0.5 eV": 60, "0.75 eV": 50, "1 eV": 40, "1.25 eV": 34, "1.5 eV": 31, "2 eV": 17, "3 eV": 22, "5 eV": 11}, "colour_CIELAB": {"L*": 75, "a*": 2, "b*": 1, "C*": 2}, "sunlight_absorbed_by_an_opaque_piece_percent": 44, "daylight_through_a_10_nm_film_percent": 27, "width_of_hyperbolic_range_eV": 0.0, "absorption_of_a_small_sphere_in_water_um2_per_um3": {"400 to 700 nm": 12, "700 to 1350 nm": 4.6}, "mean_interband_ε2_from_800_to_2500_nm": 42}, "ground_state": {"method": "r²SCAN", "program": "dft", "energy_above_hull_meV_per_atom": 0, "magnetic_order": "none"}, "notes_on_the_results": {"notes": ["The free electrons' plasma energy is 2.78 eV (3.0 across c and 2.2 along c). The plasmon is given for light polarised across c, where the crystal conducts best. That polarisation's ε₁ first rises through zero at 0.89 eV, but with an ε₂ of 38 that is too damped to count as a plasmon. The lowest zero that is sharp, or has little loss, is the plasmon at 12.47 eV.", "Up to 8 eV, the mean ε₂ of the transitions between bands has a local peak of 22 at 3.0 eV. For light polarised across c, the ε₂ of the transitions between bands is already over 1 at 0.3 eV, the lowest energy that is looked at, so no onset is given. A clear window, in which it stays under 1 just above the plasmon, is looked for only where the plasmon lies under 5 eV.", "At 633 nm, by axis, ε is 3.2 + 17i across c and −2.7 + 20i along c. Depending on the polarisation, it reflects 48% across c and 56% along c, a contrast of 8 points.", "The absorption of a small sphere of it in water has no strong, clear peak between 0.5 and 5 eV, but rises to 44 μm² per μm³ by 5 eV. The sphere's plasmon needs ε₁ near −3.5 and a small ε₂.", "From 0.3 eV, the lowest energy that is looked at, to 0.89 eV, ε₁ is negative for one polarisation and positive for another, and that is the widest of several such stretches. But to count as hyperbolic it has to be larger in size than ε₂ in both, and no such range is 0.05 eV wide. Within that stretch it comes nearest at 0.30 eV, where ε is −39 + 125i across c and 25 + 56i along c.", "The remaining notes are on the crystal's structure and ground state.", "An estimate puts this formula's other structure higher. It rests on a stored DFT result in the DFT code's r²SCAN+rVV10, shifted by a fit to the scale of the DFT code's r²SCAN. Only the shift depends on a structure that a learned potential relaxed."]}, "run_times": {"this_property": ["r²SCAN single point with independent-particle optics (4 atoms, 968 k-points, 484-point k-mesh for the optics, 63 bands, k·p interpolation between the k-points): 31 s on 4 vCPUs (AMD EPYC)."]}}